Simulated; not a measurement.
{"formula": "C6H4FeN3O4S", "space_group": "P-1", "property": "band gap", "method": {"name": "HSE06, without phonons or spin–orbit coupling", "program": "dft", "known_error": "In our tests on 44 magnetic insulators of 3d metals, HSE06 missed the measured gap, mostly an edge of absorption, by 0.7 eV on average, and was usually too wide."}, "notes": ["Excitations within a partly filled d shell can absorb light far below this gap.", "Coordinates of k are in the reciprocal axes of the conventional cell.", "The remaining notes are on the crystal's structure and ground state.", "r²SCAN+rVV10 can choose the wrong magnetic order, or give one to a crystal that really has none."], "caution": "Some of these results are doubtful; see the notes after them.", "structure": {"cell": {"a": 6.471, "b": 8.079, "c": 9.381, "alpha": 74.91, "beta": 72.03, "gamma": 78.02}, "sites": [["Fe", "2i", 0.0795, 0.1519, 0.471], ["C", "2i", 0.2475, 0.2967, 0.8864], ["C", "2i", 0.2645, 0.1262, 0.8757], ["C", "2i", 0.3439, 0.8879, 0.2312], ["C", "2i", 0.3556, 0.719, 0.2168], ["C", "2i", 0.4397, 0.37, 0.84], ["C", "2i", 0.4664, 0.0334, 0.8176], ["O", "2i", 0.1733, 0.5227, 0.5782], ["O", "2i", 0.2484, 0.6381, 0.8753], ["O", "2i", 0.3988, 0.3991, 0.1648], ["O", "2i", 0.4962, 0.2102, 0.4596], ["N", "2i", 0.083, 0.6638, 0.5601], ["N", "2i", 0.331, 0.1667, 0.4694], ["N", "2i", 0.4284, 0.5485, 0.8508], ["H", "2i", 0.0915, 0.3703, 0.9313], ["H", "2i", 0.1186, 0.064, 0.9117], ["H", "2i", 0.2107, 0.6558, 0.2506], ["H", "2i", 0.4764, 0.8998, 0.8116], ["S", "2i", 0.0807, 0.0047, 0.299]], "relaxed_in": "r²SCAN+rVV10", "starting_structure": "a measured one from the Crystallography Open Database"}, "values": {"band_gap_eV": 2.59, "gap_type": "direct", "valence_top_at": "zone-boundary point k = (0.5, 0.5, 0.5)", "conduction_bottom_at": "zone-boundary point k = (0.5, 0.5, 0.5)", "least_direct_gap_eV": 2.59}, "ground_state": {"method": "r²SCAN+rVV10", "program": "dft", "energy_above_hull_meV_per_atom": 565, "band_gap_eV": 1.6, "magnetic_order": "antiferromagnetic"}, "notes_on_the_results": {"notes": ["The moments change markedly in HSE06: one on Fe is 2.28 μB, against 1.26 μB in r²SCAN+rVV10.", "The remaining notes are on the crystal's structure and ground state.", "Its volume ends 6% smaller than in the measured structure from which it began. The calculation leaves out thermal and zero-point expansion."]}, "run_times": {"this_property": ["HSE06 single point with band energies (38 atoms, 18 k-points, bands at 7 k-points, spin-polarised): 2.7 min on 16 vCPUs (Intel Xeon)."]}}